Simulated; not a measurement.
{"formula": "Y6In5Sn", "space_group": "Immm", "property": "Mössbauer parameters", "of": {"nucleus": "119Sn"}, "method": {"name": "r²SCAN", "program": "dft", "known_error": "In our tests its isomer shifts missed 27 measured ones by 0.12 mm/s on average, and its splittings were typically a quarter off, and too large for tin(II)."}, "notes": ["The parameters are for atoms at rest. Velocities are for the γ ray of 23.87 keV. The splitting has the sign of eQVzz, for the excited level's tabulated quadrupole moment Q of −132 mb (Stone, IAEA, INDC(NDS)-0833, 2021).", "The isomer shift is against CaSnO₃ or SnO₂, from the density at the nucleus by a straight line that is fitted to the measured shifts of 27 sites. How well it ranks similar crystals hasn't been tested.", "Spin–orbit coupling is left out, which can move the gradients at and beside In and Sn. In our tests it moved some heavy elements' by next to nothing, and Bi's in Bi₂Se₃ by over half."], "structure": {"cell": {"a": 5.343, "b": 7.435, "c": 16.041}, "sites": [["Y", "4g", 0, 0.2533, 0], ["Y", "8l", 0, 0.248, 0.335], ["In", "2b", 0, 0.5, 0.5], ["In", "4i", 0, 0, 0.1661], ["In", "4j", 0.5, 0, 0.3281], ["Sn", "2c", 0.5, 0.5, 0]], "relaxed_in": "r²SCAN", "starting_structure": "a calculated one from the Alexandria database"}, "values": {"sites": {"Sn": {"isomer_shift_mm_per_s": 2.0, "quadrupole_splitting_mm_per_s": -0.28, "Vzz_1e21_V_per_m2": 3.21, "asymmetry": 0.52, "Vzz_axis": "along b"}}}, "ground_state": {"method": "r²SCAN", "program": "dft", "energy_above_hull_meV_per_atom": 80, "magnetic_order": "none"}, "notes_on_the_results": {"notes": ["At Sn, a coarser mesh of k-points changes the quadrupole splitting by 0.02 mm/s.", "By Löwdin's projections, Sn's valence shell holds 1.37 s and 2.96 p electrons, of which the p orbital along the axis of Vzz holds 0.96 electrons, and the two across it 1.00 each on average. These counts move charge from anions to cations, so they compare only between sites with like neighbours, and to about 0.03 electron. In our tests an imbalance of under 0.2 electron followed the gradient poorly. In a few test crystals an s electron was worth about +3.6 mm/s of shift, and a p electron −0.4."]}, "run_times": {"this_property": ["r²SCAN single point with electric field gradients, 2 runs (12 atoms): 11 s (320 k-points) and 18 s (576 k-points) on 16 vCPUs (AMD EPYC).", "r²SCAN single point (12 atoms, 320 k-points): 18 s on 16 vCPUs (AMD EPYC).", "Together these used 13 vCPU-minutes."]}}